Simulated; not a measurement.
{"material": "amorphous Si₈₉Al₁₁ oxynitride with 39% N", "nominal_atomic_percent": {"Al": 4.19, "N": 24.16, "O": 37.79, "Si": 33.87}, "how_its_cells_were_made": "The learned potential PET-MAD-S 1.6 cooled 6 melts of about 100 atoms (starting temperature 3800 to 4400 K) at 84 to 96 K/ps, with its pressure corrected to DFT's, to 45% of their starting temperature, and then to 300 K in a few ps. VASP, in r²SCAN+rVV10 without spin, then relaxed each glass's atoms and volume at 0 K. Springs kept the hot anions from pairing. So fast a quench leaves more disorder than a real glass has, and the composition may really crystallise or unmix.", "cells": 6, "density": {"method": "The volume that VASP's r²SCAN+rVV10 gave after the learned potential's quench.", "known_error": "It was 4% from the measured density (root mean square) in 45 oxide glasses and dense films.", "g_per_cm3": 2.73}, "thermal_conductivity": {"method": "Calculated by the harmonic theory of Allen and Feldman, in r²SCAN+rVV10 without spin, by our plane-wave PAW DFT code. That relaxed each cell's atoms again at its volume, to 0.003 eV/Å, and found its force constants by perturbation theory, at 500 eV and Γ. They were interpolated to 4×4×4 wavevectors, with the long-ranged forces of the Born charges. A mode's diffusivity sums its couplings to the others by the heat flux, and we gave that sum's delta function a Gaussian's standard deviation of 1.6 to 1.7 meV, which is four spacings of the lower half of the modes. The modes have Bose–Einstein statistics, and the structure is frozen at every temperature. Anharmonicity, the long free paths of sound waves, any electrons' heat and a film's interfaces are left out.", "known_error": "It usually reads low, and it failed its check on films. For about 55 bulk oxide glasses at room temperature, it gave a median 0.8 of the measured value, and 0.65 to 1.1 for eight in ten. About a quarter of those were measured as diffusivities, which we multiplied by our own heat capacities. For 19 oxide and nitride films the median was 0.8 too, but that range was 0.5 to 1.6, and it predicted the changes between one laboratory's films no better than assuming none. In–Zn and In–Ga–Zn oxides read 0.45 to 0.75, and no oxide of Hf or Zr could be checked. Other temperatures are nearly unchecked, and the cold values can be much lower still, as Si₃N₄'s was at 100 K.", "numerical_tests": "In tests on three to fourteen oxide cells each, other k-points, a higher cutoff or HSE06 moved the value at 300 K by under 2%. Twice the atoms moved Al₂O₃'s by 2%, and SiO₂'s by −1 ± 8%. VASP's force constants, with our own sum, agreed within 3% in two cells.", "cautions": ["Some of these results are doubtful; see the notes after them."], "at_300_k_w_per_m_k": 1.13, "its_standard_error_over_the_cells": 0.02, "by_cell_at_300_k_w_per_m_k": {"1": 1.09, "2": 1.06, "3": 1.14, "4": 1.19, "5": 1.15, "6": 1.17}, "thermal_diffusivity_at_300_k_mm2_per_s": 0.579, "by_temperature_w_per_m_k": {"100 K": 0.464, "150 K": 0.71, "200 K": 0.894, "250 K": 1.03, "300 K": 1.13, "400 K": 1.28, "500 K": 1.36, "600 K": 1.42}, "notes_on_the_results": {"cautions": ["In cells 1 and 3, halving or doubling the Gaussian changes the value at 100 K by 10%."]}}, "minimum_thermal_conductivity": {"method": "Cahill and Pohl's formula, for comparison, with the speeds of sound from Voigt's averages of VASP's r²SCAN+rVV10 elastic constants. For those a learned potential proposed how the ions follow a strain.", "known_error": "For about 75 oxides and nitrides, the value at 300 K was a median 1.0 times the measured one, and 0.7 to 1.6 for eight in ten. Such cells' Young's moduli average about a fifth under the measured ones, so the speeds are probably a tenth low.", "longitudinal_and_transverse_speeds_km_per_s": [8.02, 4.64], "at_300_k_w_per_m_k": 1.4, "at_high_temperature_w_per_m_k": 1.8}, "thermodynamics": {"method": "Our harmonic sums over the same r²SCAN+rVV10 modes of our DFT code, at constant volume.", "known_error": "They weren't checked against measurements. They leave out anharmonicity, expansion, the glass transition and the configurational entropy.", "heat_capacity_j_per_g_k": {"100 K": 0.211, "150 K": 0.365, "200 K": 0.502, "250 K": 0.619, "300 K": 0.718, "400 K": 0.868, "500 K": 0.968, "600 K": 1.04}, "vibrational_entropy_at_300_k_j_per_k_and_mole_of_atoms": 12.0, "zero_point_energy_mev_per_atom": 106.0}, "vibrations": {"method": "Our sums over the same harmonic r²SCAN+rVV10 modes and Allen–Feldman diffusivities of our DFT code, with the cells pooled. A participation ratio is 1 where all atoms share a mode's energy equally.", "known_error": "They weren't checked against measurements. In four cells of various glasses, VASP's wavenumbers agreed within about 5 cm⁻¹ (root mean square). So small a cell describes the lowest band poorly, and overstates a localised mode's participation ratio.", "columns": ["per cent of the modes", "their mean diffusivity in mm²/s", "per cent of the conductivity at 300 K", "their mean participation ratio at Γ", "per cent of the infrared intensity at Γ, by the Born charges of every cell"], "by_wavenumber_per_cm": {"0 to 100": [2.5, 1.336, 9.8, 0.35, 0.1], "100 to 200": [10.0, 0.815, 23.2, 0.47, 0.6], "200 to 300": [12.3, 0.699, 22.8, 0.47, 1.5], "300 to 400": [13.6, 0.585, 18.9, 0.48, 4.2], "400 to 500": [11.5, 0.452, 10.8, 0.46, 7.5], "500 to 600": [7.2, 0.4, 5.0, 0.42, 5.1], "600 to 700": [7.1, 0.366, 3.7, 0.34, 4.7], "700 to 800": [8.0, 0.241, 2.2, 0.3, 9.6], "800 to 900": [7.5, 0.209, 1.4, 0.23, 18.9], "900 to 1000": [6.3, 0.2, 0.8, 0.18, 18.4], "1000 to 1100": [7.2, 0.223, 0.8, 0.19, 19.3], "1100 to 1200": [5.5, 0.276, 0.6, 0.16, 8.1], "1200 to 1300": [1.1, 0.139, 0.0, 0.04, 1.1], "1300 to 1400": [0.1, 0.08, 0.0, 0.02, 0.4], "1400 to 1500": [0.1, 0.067, 0.0, 0.02, 0.5]}}, "dielectric_response": {"method": "Perturbation theory in r²SCAN+rVV10 by our DFT code, on a shifted 2×2×2 mesh, with the ions' part from the harmonic modes at Γ. One soft mode can dominate that part in a cell, so these are medians over every cell.", "known_error": "These weren't themselves checked against measurements. In 356 oxide cells both constants were a median 2% above those of a method in VASP, whose static constant erred by about 25% against measured oxides. That one was 1.6 to 1.8 times too high for five of nine films with much La or Zr, and only 0.4 to 0.6 of the four highest measured constants, those of Nb₂O₅, SrTa₂O₆, LaLuO₃ and a bismuth borate.", "electronic_dielectric_constant": 2.97, "static_dielectric_constant": 6.36, "mean_born_charges_e": {"Al": 2.76, "N": -2.16, "O": -1.82, "Si": 3.23}}, "run_times": ["r²SCAN+rVV10 relaxation, perturbation theory with a field and Allen–Feldman sums in our DFT code, 6 runs (100 to 102 atoms): 349 to 464 s each on 16 vCPUs (AMD EPYC)."]}